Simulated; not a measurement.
{"formula": "La2InGe2", "space_group": "P4/mbm", "property": "phonon spectrum", "method": {"name": "harmonic phonons by finite displacements in r²SCAN", "program": "The DFT code for the forces and phonopy 4.13 for the interpolation, with our own scripts for the force constants and sums", "known_error": "In our tests on crystals that r²SCAN makes metals without moments, the entropy at 298 K was typically 2% from the measured one and at worst 13% too low (13 crystals), the highest optical frequency at Γ, without any longitudinal shift, typically 4% and at worst 14% (14), and the zone's boundary wasn't tested."}, "notes": ["The force constants are from frozen waves at 7 distinct wavevectors, on a superlattice that is at least 17 Å across.", "The electrons are smeared by 0.15 eV, which weakens any anomaly that comes from the Fermi surface.", "The sums over the modes are given whether or not the crystal survives to each temperature, and leave out anharmonicity, thermal expansion and the electrons' part.", "The k-points can move a metal's low modes far: in our tests a denser mesh raised one by half in one metal, and made a large imaginary one real in another.", "An instability that the Fermi surface causes between the calculated wavevectors could be missed, as could a weak one to a uniform strain.", "The Debye temperature is that of a Debye spectrum with the same mean frequency, and can lie far from the usual one, which rests on the sound waves.", "The dispersion's lines are in the reciprocal axes of the conventional cell, and run from Γ up to the wave that doubles the primitive cell. A point with * is interpolated, which is least sure for the lowest branches, and can make a real mode imaginary."], "caution": "The crystal's structure or ground state is in some doubt; see the notes after the results.", "structure": {"cell": {"a": 7.727, "c": 4.446}, "sites": [["La", "4g", 0.181, 0.681, 0], ["In", "2b", 0, 0, 0.5], ["Ge", "4h", 0.3849, 0.8849, 0.5]], "relaxed_in": "r²SCAN", "starting_structure": "a calculated one from the Materials Project"}, "values": {"has_imaginary_modes": false, "highest_frequency_cm-1": 217, "optical_frequencies_at_gamma_cm-1": [65, 71, 71, 71, 72, 77, 77, 86, 97, 97, 99, 99, 102, 108, 122, 122, 123, 123, 135, 136, 136, 142, 142, 146, 168, 207, 217], "frequencies_at_zone_boundary_cm-1": {"M": [37, 37, 50, 50, 64, 64, 70, 70, 85, 85, 89, 89, 94, 94, 98, 98, 121, 121, 128, 128, 129, 129, 139, 139, 140, 140, 156, 156, 213, 213], "Z": [38, 38, 68, 71, 71, 76, 85, 85, 88, 89, 89, 101, 105, 105, 106, 106, 107, 110, 110, 113, 115, 124, 139, 139, 154, 154, 158, 171, 209, 209], "X": [44, 44, 53, 53, 59, 59, 70, 70, 76, 76, 84, 84, 92, 92, 105, 105, 111, 111, 127, 127, 129, 129, 134, 134, 146, 146, 159, 159, 211, 211], "A": [63, 63, 67, 67, 71, 71, 77, 77, 90, 90, 102, 102, 102, 102, 107, 107, 109, 109, 113, 113, 126, 126, 139, 139, 157, 157, 164, 164, 206, 206], "R": [64, 64, 69, 69, 70, 70, 80, 80, 82, 82, 100, 100, 102, 102, 104, 104, 109, 109, 110, 110, 130, 130, 134, 134, 154, 154, 165, 165, 209, 209]}, "dispersion_cm-1": {"(ζ, 0, 0)": {"ζ = 0": [0, 0, 0, 65, 71, 71, 71, 72, 77, 77, 86, 97, 97, 99, 99, 102, 108, 122, 122, 123, 123, 135, 136, 136, 142, 142, 145, 168, 207, 217], "ζ = 1/4*": [25, 28, 35, 57, 68, 68, 70, 72, 76, 85, 86, 86, 90, 96, 100, 107, 109, 116, 123, 125, 128, 133, 134, 136, 143, 145, 151, 165, 208, 215], "ζ = 1/2": [44, 44, 53, 53, 59, 59, 70, 70, 76, 76, 84, 84, 92, 92, 105, 105, 111, 111, 127, 127, 129, 129, 134, 134, 146, 146, 159, 159, 211, 211]}, "(ζ, ζ, 0)": {"ζ = 0": [0, 0, 0, 65, 71, 71, 71, 72, 77, 77, 86, 97, 97, 99, 99, 102, 108, 122, 122, 123, 123, 135, 136, 136, 142, 142, 145, 168, 207, 217], "ζ = 1/4*": [26, 39, 48, 52, 60, 67, 68, 72, 81, 83, 86, 87, 89, 96, 98, 107, 111, 122, 122, 125, 128, 133, 133, 139, 139, 146, 152, 163, 209, 214], "ζ = 1/2": [37, 37, 50, 50, 64, 64, 70, 70, 85, 85, 89, 89, 94, 94, 98, 98, 121, 121, 128, 128, 129, 129, 139, 139, 140, 140, 156, 156, 213, 213]}, "(0, 0, ζ)": {"ζ = 0": [0, 0, 0, 65, 71, 71, 71, 72, 77, 77, 86, 97, 97, 99, 99, 102, 108, 122, 122, 123, 123, 135, 136, 136, 142, 142, 145, 168, 207, 217], "ζ = 1/4*": [42, 42, 52, 52, 63, 67, 68, 78, 78, 84, 86, 86, 95, 99, 106, 106, 109, 115, 118, 119, 125, 125, 133, 133, 144, 144, 157, 162, 206, 210], "ζ = 1/2": [38, 38, 68, 71, 71, 76, 85, 85, 88, 89, 89, 101, 105, 105, 106, 106, 107, 110, 110, 113, 115, 124, 139, 139, 154, 154, 158, 171, 209, 209]}}, "density_of_states": {"bin_width_cm-1": 20, "percent_of_modes": [0, 2, 9, 17, 17, 19, 17, 10, 3, 0, 7]}, "mean_frequency_cm-1": 108, "mean_frequency_by_element_cm-1": {"La": 100, "In": 77, "Ge": 132}, "debye_temperature_of_the_mean_frequency_K": 208, "widest_gap_cm-1": 35, "branch_groups": [{"branches": 28, "range_cm-1": [0, 171], "kinetic_energy_percent": {"La": 43, "Ge": 36, "In": 21}}, {"branches": 2, "range_cm-1": [206, 217], "kinetic_energy_percent": {"Ge": 97}}], "zero_point_energy_meV_per_atom": 20.2, "vibrational_free_energy_meV_per_atom": {"50 K": 19, "100 K": 12, "200 K": -15, "298 K": -55, "600 K": -221, "1000 K": -500}, "vibrational_entropy_J_per_K_mol_atoms": {"50 K": 6.9, "100 K": 18.4, "200 K": 33.8, "298 K": 43.4, "600 K": 60.6, "1000 K": 73.3}, "isochoric_heat_capacity_J_per_K_mol_atoms": {"50 K": 12.4, "100 K": 20.2, "200 K": 23.6, "298 K": 24.3, "600 K": 24.8, "1000 K": 24.9}, "isochoric_specific_heat_at_298_K_J_per_g_K": 0.226, "mean_on_site_force_constant_N_per_m": {"La": 91, "In": 44, "Ge": 83}, "rms_displacement_along_one_axis_at_298_K_Å": {"La": 0.092, "In": 0.119, "Ge": 0.101}, "rms_displacement_along_one_axis_at_0_K_Å": {"La": 0.037, "In": 0.046, "Ge": 0.045}, "rms_displacement_by_axis_at_298_K_Å": {"La": {"c": 0.09, "perpendicular to c": 0.093}, "In": {"c": 0.117, "perpendicular to c": 0.119}, "Ge": {"c": 0.088, "perpendicular to c": 0.107}}}, "ground_state": {"method": "r²SCAN", "program": "dft", "energy_above_hull_meV_per_atom": 0, "magnetic_order": "none"}, "notes_on_the_results": {"notes": ["The zone's boundary is listed only where a wave doubles the cell. The softest mode there has 54% of its kinetic energy on In, 36% on La and 10% on Ge, and moves the atoms mostly perpendicular to c. In moves furthest.", "The remaining notes are on the crystal's structure and ground state.", "Learned potentials relaxed some other structures of this formula and put them higher, and DFT didn't calculate them, so one may still be lower."]}, "run_times": {"this_property": ["r²SCAN single point (10 atoms, 432 k-points): 27 s on 4 vCPUs (AMD EPYC).", "r²SCAN single point, 33 runs: from 39 s (10 atoms, 432 k-points) to 5.2 min (40 atoms, 108 k-points) on 16 vCPUs (AMD EPYC), summing to 74 min.", "phonopy, phonon spectrum and thermal properties from given force constants (10 atoms): 2 s on 4 vCPUs (AMD EPYC).", "phonopy, phonon density of states from given force constants (10 atoms): 2 s on 4 vCPUs (AMD EPYC).", "phonopy, phonon dispersion from given force constants (10 atoms): 2 s on 4 vCPUs (AMD EPYC).", "Together these used 20 vCPU-hours."]}}